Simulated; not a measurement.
{"formula": "CrFeRuSi", "space_group": "F-43m", "property": "relaxed structure and formation energy", "method": {"name": "r²SCAN", "program": "dft", "known_error": "On alloys and other crystals with few anions or none in our tests, it missed measured formation enthalpies by 0.05 eV per atom and volumes by 1.5% on average. Its competing phases and elements may have used any of our builds. Put on one zero, their energies agreed within 0.13 meV per atom in nine of ten, but about one magnetic run in fifty ended in another state."}, "notes": ["A learned potential took the relaxation's first steps, and DFT finished it. No distortion of lower symmetry was looked for, except any that an order of spins or orbitals brings, so the crystal may be unstable against one.", "The hull is built from a list of measured and predicted phases of these elements, in the same method. Most of those were relaxed by a learned potential and then loosely by DFT, which in a few left the potential's cell as it was.", "In our tests the cohesive energies of 22 transition metals missed by 0.4 eV per atom on average, and a compound carries its elements' errors in proportion.", "Our list of phases has no other structure of this formula, so none was compared.", "r²SCAN puts the magnetic metals Cr, Fe and Co too low in energy beside many of their compounds, so one that has been made can seem unstable, most of all where that element is among its competing phases. In our tests, the formation energies of CoSb, Co₂P, Zr₂Co, HfCo₂, FeGe, FeSi and Cr₃Si lay about 0.1 to 0.2 eV per atom above measured ones, but those of Pt's alloys with Cr or Fe (CrPt₃, FePt, FePt₃ and Fe₃Pt) lay about as far below.", "Its gap is called direct or indirect in the zone of the magnetic cell, which is twice as large as the crystal's primitive cell and folds its bands.", "In an intermetallic compound, boride, carbide or silicide of a transition metal, the gap in r²SCAN can be too wide as well as too narrow.", "r²SCAN can choose the wrong magnetic order, or give one to a crystal that really has none."], "values": {"formation_energy_eV_per_atom": -0.259, "energy_above_hull_meV_per_atom": 99, "cohesive_energy_eV_per_atom": 5.04, "band_gap_eV": 0.36, "gap_is_direct": false, "least_direct_gap_eV": 0.66, "density_g_per_cm3": 8.33, "volume_Å3_per_atom": 11.81, "magnetic_order": "antiferromagnetic", "kind_of_order_is_decided_in_this_method": true, "net_moment_μB_per_formula_unit": 0.0, "dimensions_of_bonding": 3, "is_polar": false, "nearest_neighbours_Å": {"Cr–Fe": 2.48, "Cr–Ru": 2.48, "Fe–Si": 2.48}, "neighbours": {"Cr": "4 Fe at 2.48 Å, 4 Ru at 2.48 Å and 6 Si at 2.87 Å", "Fe": "4 Cr at 2.48 Å, 4 Si at 2.48 Å and 6 Ru at 2.87 Å", "Ru": "4 Cr at 2.48 Å, 4 Si at 2.48 Å and 6 Fe at 2.87 Å", "Si": "4 Fe at 2.48 Å, 4 Ru at 2.48 Å and 6 Cr at 2.87 Å"}, "lowest_mixture_of_other_formulas": [{"formula": "Ru2CrSi", "space_group": "Fm-3m", "share_of_atoms": 0.5, "formation_energy_eV_per_atom": -0.519, "structure_is_from": "the Materials Project"}, {"formula": "Fe3Si", "space_group": "Pm-3n", "share_of_atoms": 0.333, "formation_energy_eV_per_atom": -0.217, "structure_is_from": "our own calculations"}, {"formula": "Cr3Si", "space_group": "Pm-3n", "share_of_atoms": 0.167, "formation_energy_eV_per_atom": -0.161, "structure_is_from": "the Materials Project"}], "energy_above_that_mixture_meV_per_atom": 99}, "structure": {"cell": {"a": 5.739}, "sites": [["Cr", "4a", 0, 0, 0], ["Fe", "4c", 0.25, 0.25, 0.25], ["Ru", "4d", 0.75, 0.75, 0.75], ["Si", "4b", 0.5, 0.5, 0.5]], "relaxed_in": "r²SCAN", "before_relaxation": {"source": "a calculated one from the Open Quantum Materials Database", "space_group": "F-43m", "cell": {"a": 5.769}, "sites": [["Cr", "4a", 0, 0, 0], ["Fe", "4c", 0.25, 0.25, 0.25], ["Ru", "4d", 0.75, 0.75, 0.75], ["Si", "4b", 0.5, 0.5, 0.5]]}}, "notes_on_the_results": {"notes": ["The formation energy is relative to antiferromagnetic bcc Cr, ferromagnetic bcc Fe, hcp Ru and diamond Si.", "The Fe₃Si in the mixture lies 15 meV per atom below a measured form, which is in space group Fm-3m (COD 9015475)."]}, "run_times": {"relaxation_and_ground_state": ["The learned potential PET-OMat, first guess at the structure, which DFT may not use (4 atoms): 12 s on 4 vCPUs (AMD EPYC).", "r²SCAN single point, 15 runs: from 4 s (4 atoms, 6×6×6 k-mesh, light settings) to 19 s (16 atoms, 128 k-points, spin-polarised, light settings) on 4 vCPUs (AMD EPYC), summing to 2.4 min.", "r²SCAN relaxation, 2 runs (spin-polarised): 7 s (4 atoms, 7×7×7 k-mesh, 4 steps) and 18 s (8 atoms, 196 k-points, 5 steps) on 4 vCPUs (AMD EPYC).", "r²SCAN single point, 2 runs (4 atoms, spin-polarised, light settings): 46 s (9×9×9 k-mesh) and 57 s (864 k-points) on 4 vCPUs (AMD EPYC).", "r²SCAN single point with band energies (8 atoms, 500 k-points, bands at 150 k-points, spin-polarised): 10 s on 16 vCPUs (AMD EPYC).", "r²SCAN single point with band energies (8 atoms, 500 k-points, bands at 21 k-points, spin-polarised): 14 s on 4 vCPUs (AMD EPYC).", "Together these used 22 vCPU-minutes."]}}